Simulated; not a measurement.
{"material": "amorphous Ga₃₉Sn₃₉Zn₂₂ oxide", "nominal_atomic_percent": {"Ga": 15.09, "O": 61.32, "Sn": 15.09, "Zn": 8.51}, "how_its_cells_were_made": "The learned potential PET-MAD-S 1.6 cooled 6 melts of about 100 atoms (starting temperature 3300 to 3500 K) at 73 to 78 K/ps, with its pressure corrected to DFT's, to 45% of their starting temperature, and then to 300 K in a few ps. VASP, in r²SCAN+rVV10 without spin, then relaxed each glass's atoms and volume at 0 K. Springs kept the hot anions from pairing. So fast a quench leaves more disorder than a real glass has, and the composition may really crystallise or unmix.", "cells": 6, "density": {"method": "The volume that VASP's r²SCAN+rVV10 gave after the learned potential's quench.", "known_error": "It was 4% from the measured density (root mean square) in 45 oxide glasses and dense films.", "g_per_cm3": 6.03}, "thermal_conductivity": {"method": "Calculated by the harmonic theory of Allen and Feldman, in r²SCAN+rVV10 without spin, by our plane-wave PAW DFT code. That relaxed each cell's atoms again at its volume, to 0.003 eV/Å, and found its force constants by perturbation theory, at 500 eV and Γ. They were interpolated to 4×4×4 wavevectors, with the long-ranged forces of the Born charges. A mode's diffusivity sums its couplings to the others by the heat flux, and we gave that sum's delta function a Gaussian's standard deviation of 1 to 1.1 meV, which is four spacings of the lower half of the modes. The modes have Bose–Einstein statistics, and the structure is frozen at every temperature. Anharmonicity, the long free paths of sound waves, any electrons' heat and a film's interfaces are left out.", "known_error": "It usually reads low, and it failed its check on films. For about 55 bulk oxide glasses at room temperature, it gave a median 0.8 of the measured value, and 0.65 to 1.1 for eight in ten. About a quarter of those were measured as diffusivities, which we multiplied by our own heat capacities. For 19 oxide and nitride films the median was 0.8 too, but that range was 0.5 to 1.6, and it predicted the changes between one laboratory's films no better than assuming none. In–Zn and In–Ga–Zn oxides read 0.45 to 0.75, and no oxide of Hf or Zr could be checked. Other temperatures are nearly unchecked, and the cold values can be much lower still, as Si₃N₄'s was at 100 K.", "numerical_tests": "In tests on three to fourteen oxide cells each, other k-points, a higher cutoff or HSE06 moved the value at 300 K by under 2%. Twice the atoms moved Al₂O₃'s by 2%, and SiO₂'s by −1 ± 8%. VASP's force constants, with our own sum, agreed within 3% in two cells.", "at_300_k_w_per_m_k": 0.833, "its_standard_error_over_the_cells": 0.02, "by_cell_at_300_k_w_per_m_k": {"1": 0.872, "2": 0.796, "3": 0.846, "4": 0.762, "5": 0.848, "6": 0.876}, "thermal_diffusivity_at_300_k_mm2_per_s": 0.32, "by_temperature_w_per_m_k": {"100 K": 0.452, "150 K": 0.604, "200 K": 0.709, "250 K": 0.782, "300 K": 0.833, "400 K": 0.896, "500 K": 0.931, "600 K": 0.952}}, "minimum_thermal_conductivity": {"method": "Cahill and Pohl's formula, for comparison, with the speeds of sound from Voigt's averages of VASP's r²SCAN+rVV10 elastic constants. For those a learned potential proposed how the ions follow a strain.", "known_error": "For about 75 oxides and nitrides, the value at 300 K was a median 1.0 times the measured one, and 0.7 to 1.6 for eight in ten. Such cells' Young's moduli average about a fifth under the measured ones, so the speeds are probably a tenth low.", "longitudinal_and_transverse_speeds_km_per_s": [5.4, 2.8], "at_300_k_w_per_m_k": 1.0, "at_high_temperature_w_per_m_k": 1.2}, "thermodynamics": {"method": "Our harmonic sums over the same r²SCAN+rVV10 modes of our DFT code, at constant volume.", "known_error": "They weren't checked against measurements. They leave out anharmonicity, expansion, the glass transition and the configurational entropy.", "heat_capacity_j_per_g_k": {"100 K": 0.183, "150 K": 0.271, "200 K": 0.341, "250 K": 0.393, "300 K": 0.431, "400 K": 0.48, "500 K": 0.508, "600 K": 0.525}, "vibrational_entropy_at_300_k_j_per_k_and_mole_of_atoms": 20.0, "zero_point_energy_mev_per_atom": 67.8}, "vibrations": {"method": "Our sums over the same harmonic r²SCAN+rVV10 modes and Allen–Feldman diffusivities of our DFT code, with the cells pooled. A participation ratio is 1 where all atoms share a mode's energy equally.", "known_error": "They weren't checked against measurements. In four cells of various glasses, VASP's wavenumbers agreed within about 5 cm⁻¹ (root mean square). So small a cell describes the lowest band poorly, and overstates a localised mode's participation ratio.", "columns": ["per cent of the modes", "their mean diffusivity in mm²/s", "per cent of the conductivity at 300 K", "their mean participation ratio at Γ", "per cent of the infrared intensity at Γ, by the Born charges of every cell"], "by_wavenumber_per_cm": {"0 to 50": [1.3, 1.03, 5.4, 0.14, 0.2], "50 to 100": [7.3, 0.499, 14.8, 0.27, 1.0], "100 to 150": [10.9, 0.414, 18.0, 0.32, 2.1], "150 to 200": [9.7, 0.398, 15.0, 0.38, 4.0], "200 to 250": [9.4, 0.336, 11.8, 0.39, 6.0], "250 to 300": [8.1, 0.265, 7.6, 0.4, 7.3], "300 to 350": [7.0, 0.214, 5.1, 0.36, 8.4], "350 to 400": [5.7, 0.202, 3.7, 0.29, 8.9], "400 to 450": [5.1, 0.219, 3.3, 0.24, 10.5], "450 to 500": [5.7, 0.237, 3.7, 0.25, 15.0], "500 to 550": [5.6, 0.242, 3.4, 0.25, 9.9], "550 to 600": [5.9, 0.23, 3.1, 0.24, 9.2], "600 to 650": [5.5, 0.208, 2.4, 0.21, 6.6], "650 to 700": [4.7, 0.185, 1.6, 0.19, 4.2], "700 to 750": [4.3, 0.137, 1.0, 0.13, 3.6], "750 to 800": [2.6, 0.072, 0.3, 0.07, 2.1], "800 to 850": [1.2, 0.024, 0.0, 0.03, 0.9], "850 to 900": [0.2, 0.008, 0.0, 0.01, 0.3]}}, "dielectric_response": {"method": "Perturbation theory in r²SCAN+rVV10 by our DFT code, on a shifted 2×2×2 mesh, with the ions' part from the harmonic modes at Γ. One soft mode can dominate that part in a cell, so these are medians over every cell.", "known_error": "These weren't themselves checked against measurements. In 356 oxide cells both constants were a median 2% above those of a method in VASP, whose static constant erred by about 25% against measured oxides. That one was 1.6 to 1.8 times too high for five of nine films with much La or Zr, and only 0.4 to 0.6 of the four highest measured constants, those of Nb₂O₅, SrTa₂O₆, LaLuO₃ and a bismuth borate.", "electronic_dielectric_constant": 4.04, "static_dielectric_constant": 14.0, "mean_born_charges_e": {"Ga": 3.03, "O": -2.05, "Sn": 4.04, "Zn": 2.23}}, "run_times": ["r²SCAN+rVV10 relaxation, perturbation theory with a field and Allen–Feldman sums in our DFT code, 6 runs (96 to 103 atoms): 501 to 769 s each on 16 vCPUs (AMD EPYC)."]}